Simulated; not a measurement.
{"formula": "Cu2CdGeSe2S2", "space_group": "C2", "property": "quasiparticle band gap", "method": {"name": "G₀W₀ from r²SCAN with the DFT code's correction for the incomplete basis, without phonons or spin–orbit coupling, but for the values that name the coupling", "program": "The DFT code, with the basis correction from", "known_error": "In our tests on 40 compounds of Cu, G₀W₀ from r²SCAN with the basis correction and the self-energy's diagonal alone missed 26 measured band gaps by 0.3 eV on average (by 14% in the median) and by 0.8 at worst, and was too wide in 6 and too narrow in 20. It lay from 0.19 eV below to 0.78 eV above the 14 measured optical gaps, which excitons can lower, and differed from them by 7% in the median. Spin–orbit coupling was included in those tests."}, "notes": ["For the gap with spin–orbit coupling, each band edge is moved as the coupling moves it in r²SCAN."], "values": {"band_gap_eV": 1.12, "gap_type": "direct", "valence_top_at": "Γ", "conduction_bottom_at": "Γ", "least_direct_gap_eV": 1.12, "numerical_error_eV": 0.25, "quasiparticle_weight_at_valence_top": 0.69, "quasiparticle_weight_at_conduction_bottom": 0.76, "gap_between_the_same_states_in_r²SCAN_eV": 0.44, "gap_between_the_same_states_with_bare_exchange_eV": 8.4, "band_gap_with_spin_orbit_eV": 1.11, "least_direct_gap_with_spin_orbit_eV": 1.11}, "structure": {"cell": {"a": 12.092, "b": 5.626, "c": 5.64, "beta": 117.02}, "sites": [["Cu", "4c", 0.2505, 0, 0.2798], ["Cd", "2a", 0, 0.4955, 0], ["Ge", "2b", 0, 0.015, 0.5], ["Se", "4c", 0.1381, 0.7775, 0.8663], ["S", "4c", 0.1313, 0.2344, 0.4021]], "relaxed_in": "r²SCAN", "starting_structure": "a calculated one from the Open Quantum Materials Database"}, "ground_state": {"method": "r²SCAN", "program": "dft", "energy_above_hull_meV_per_atom": 12, "band_gap_eV": 0.44, "magnetic_order": "none"}, "notes_on_the_results": {"notes": ["On 216 k-points, with the screening and the empty bands cut off at 100 eV, G₀W₀'s gap is an unconverged 0.74 eV between the final edge states. Extrapolating the mesh, from 72 and 216 points, changes that by +0.04 eV. The DFT code's own correction for the incomplete basis, taken from two further runs on 72 k-points, one without it and one with it and with the program's own choice of bands and screening cutoff, changes it by +0.34 eV. The numerical error is about ±0.25 eV, mostly from the basis. The basis's share of that error isn't measured for this crystal, but is taken as 40% of the correction, and at least 0.25 eV.", "The compact d levels of Cu converge very slowly with the basis in GW, so where they form a band edge, the gap rests on the DFT code's correction for that basis, and may be off by a few tenths of an eV.", "Spin–orbit coupling changes r²SCAN's gap by under 0.02 eV.", "As is usual, this G₀W₀ takes only the self-energy's diagonal, and linearises the quasiparticle equation. The weights Z are from the runs without the basis correction.", "The DFT code gives the quasiparticle levels and their correction for the basis, and our own scripts extrapolate them in k-points and interpolate them onto a denser mesh of k-points."]}, "run_times": {"this_property": ["G₀W₀@r²SCAN quasiparticle energies with their ground state (8 atoms, 32 k-points, 446 bands, 100 eV screening cutoff): 41 s on 4 vCPUs (AMD EPYC).", "G₀W₀@r²SCAN quasiparticle energies with their ground state (8 atoms, 72 k-points, 446 bands, 100 eV screening cutoff): 41 s on 16 vCPUs (AMD EPYC).", "G₀W₀@r²SCAN quasiparticle energies with their ground state (8 atoms, 6×6×6 k-mesh, 446 bands, 100 eV screening cutoff): 2.8 min on 60 vCPUs (Intel Xeon).", "r²SCAN single point with band energies, 2 runs (8 atoms, 128 k-points): 18 s (bands at 32 k-points) and 22 s (bands at 52 k-points) on 4 vCPUs (AMD EPYC).", "G₀W₀@r²SCAN quasiparticle energies without the basis correction, with their ground state (8 atoms, 72 k-points, 446 bands, 100 eV screening cutoff): 2.0 min on 4 vCPUs (Intel Xeon).", "G₀W₀@r²SCAN quasiparticle energies with the basis correction, with their ground state (8 atoms, 72 k-points, 292 bands, 100 eV screening cutoff): 2.1 min on 4 vCPUs (Intel Xeon).", "r²SCAN+SOC single point with band energies (8 atoms, 96 k-points, with a search for the band edges over many further k-points): 21 s on 16 vCPUs (AMD EPYC).", "Together these used 3.4 vCPU-hours."]}}